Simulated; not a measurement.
{"formula": "CaSbF5", "space_group": "Cc", "property": "Raman spectrum", "method": {"name": "harmonic modes at Γ, from force constants, Born charges and Raman tensors by perturbation theory in r²SCAN, with Placzek's formula for a powder's areas at 532 nm and 300 K, off resonance", "program": "The DFT code, with our own scripts for the modes, their symmetries and their areas", "known_error": "In our tests on 40 insulators, half of 110 measured Raman lines were met within 1.4%, and nine in ten within 7%; the line of largest area was the one that is measured strongest in 8 of 10 crystals (whose spectra we took from memory), and no efficiency was set against a measured one."}, "notes": ["Strongest means of largest area. Widths aren't calculated, and a narrow line may stand taller.", "Stability away from Γ wasn't calculated.", "The values leave out spin–orbit coupling.", "The remaining notes are on the crystal's structure and ground state.", "The gap of a halide in r²SCAN is typically 25 to 35% too narrow, by our tests."], "caution": "Some of these results are doubtful; see the notes after them.", "structure": {"cell": {"a": 8.474, "b": 6.853, "c": 8.443, "beta": 108.54}, "sites": [["Ca", "4a", 0, 0.004, 0], ["Sb", "4a", 0.013, 0.4553, 0.7748], ["F", "4a", 0.0238, 0.1218, 0.7555], ["F", "4a", 0.2315, 0.4982, 0.9798], ["F", "4a", 0.2614, 0.0775, 0.1513], ["F", "4a", 0.4438, 0.1604, 0.4586], ["F", "4a", 0.4496, 0.2149, 0.8578]], "relaxed_in": "r²SCAN", "starting_structure": "a calculated one from the Materials Project"}, "values": {"lines_allowed_by_symmetry": 39, "strongest_line_cm-1": 427, "strongest_line_percent_of_area": 11, "strongest_line_efficiency_1e-9_per_cm_per_sr": 11, "total_efficiency_1e-9_per_cm_per_sr": 97, "lines": [{"frequency_cm-1": 65, "symmetry": "A′", "area_percent_of_strongest": 91, "kinetic_energy_and_motion": "F 71%, Sb 27%"}, {"frequency_cm-1": 105, "symmetry": "A′", "area_percent_of_strongest": 34, "kinetic_energy_and_motion": "F 98%; turns SbF₅ groups"}, {"frequency_cm-1": 304, "symmetry": "A′", "area_percent_of_strongest": 68, "kinetic_energy_and_motion": "F 46%, Sb 28%, Ca 26%"}, {"frequency_cm-1": 363, "symmetry": "A′", "area_percent_of_strongest": 4, "kinetic_energy_and_motion": "F 85%"}, {"frequency_cm-1": 396, "symmetry": "A″", "area_percent_of_strongest": 45, "kinetic_energy_and_motion": "F 95%; stretches Sb–F antisymmetrically"}, {"frequency_cm-1": 415, "symmetry": "A′", "area_percent_of_strongest": 62, "kinetic_energy_and_motion": "F 94%; stretches Sb–F antisymmetrically"}, {"frequency_cm-1": 427, "symmetry": "A′", "area_percent_of_strongest": 100, "kinetic_energy_and_motion": "F 95%; stretches Sb–F antisymmetrically"}, {"frequency_cm-1": 435, "symmetry": "A″", "area_percent_of_strongest": 41, "kinetic_energy_and_motion": "F 92%; stretches Sb–F antisymmetrically"}, {"frequency_cm-1": 508, "symmetry": "A′", "area_percent_of_strongest": 100, "kinetic_energy_and_motion": "F 92%; stretches Sb–F symmetrically"}, {"frequency_cm-1": 540, "symmetry": "A″", "area_percent_of_strongest": 21, "kinetic_energy_and_motion": "F 85%; stretches Sb–F"}], "other_lines_cm-1": [66, 68, 79, 81, 92, 114, 117, 124, 134, 165, 172, 184, 191, 196, 204, 207, 214, 229, 244, 247, 248, 256, 268, 280], "optical_modes_by_where_symmetry_allows_them": {"Raman and infrared": "19A′ + 20A″"}, "mean_electronic_permittivity": 2.34}, "ground_state": {"method": "r²SCAN", "program": "dft", "energy_above_hull_meV_per_atom": 61, "magnetic_order": "none"}, "notes_on_the_results": {"notes": ["Of the 39 lines, 10 are described in full, and 5 of the highest aren't listed at all. What is described has about 62% of the area, and takes in the 8 strongest.", "The line at 508 cm⁻¹ is 100% as strong as the strongest, so a small error could make them change places.", "Polar modes are given at their transverse frequencies, with only the Raman area that is scattered near those. Their longitudinal and oblique waves scatter at other frequencies, up to 557 cm⁻¹, and are left out of the lines, the total and the shares.", "The remaining notes are on the crystal's structure and ground state.", "The crystal's relaxation began in space group P1 with 14 atoms in the primitive cell, and ended within 0.03 Å of the higher symmetry of space group Cc.", "Another structure of this formula, one from the Materials Project in space group Cmcm, lies 51 meV per atom below the crystal."]}, "run_times": {"this_property": ["r²SCAN DFPT Γ-point phonons, permittivity and Born charges with their ground state (14 atoms, 48 k-points): 13 min on 16 vCPUs (AMD EPYC).", "r²SCAN DFPT Raman tensors and χ⁽²⁾ with their ground state (14 atoms, 18 k-points, 144-point k-mesh for the field's response in a reduced basis): 19 min on 16 vCPUs (AMD EPYC).", "Together these used 8.5 vCPU-hours."]}}